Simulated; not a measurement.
{"formula": "CH2HgN5", "space_group": "P2_1/c", "property": "orbital make-up of the electronic states", "method": {"name": "r²SCAN+rVV10, with Löwdin's projections of the states", "program": "our DFT code", "known_error": "In our tests on 61 crystals, our DFT code and VASP agreed within 0.05 eV on a centre and 1 point on a share nine times in ten, but another choice of orbitals often changes a share by 10 to 60% of itself, and typically moves a centre by 0.1 eV, or by 0.3 for an early metal's d and 0.7 for a metal's p."}, "notes": ["Our DFT code projects the states on free atoms' orbitals, made orthogonal by Löwdin's method, and our own script averages over energy, so counts and shares are approximate.", "A shell's centre is the mean energy of the middle 80% of its filled states, over all its element's atoms, and its marks are the means around their 10% and 90% points. Its count includes its share of the bonds, so a formally empty shell has one too.", "Energies are from the valence-band top, and states are counted down to −12 eV, or −17 for Hg 5d. A shell may have gaps between its marks, so its centre is a mean and needn't be a level. Weight in a distant band can pull a mark far out, and the centre too.", "The shares of the highest filled and the lowest empty state are means over any states that are degenerate with them. Those within 0.3 eV can differ, since a flatter band nearby can outweigh that state.", "These states are calculated without spin–orbit coupling, which would split Hg 5d.", "The remaining notes are on the crystal's structure and ground state.", "The gap in r²SCAN+rVV10 is typically 20 to 30% too narrow, by our tests."], "caution": "Some of these results are doubtful; see the notes after them.", "values": {"filled_shells": {"Hg 5d": {"electrons_per_atom": 9.9, "centre_eV": -5.5, "lower_mark_eV": -6.9, "upper_mark_eV": -3.9}, "C 2p": {"electrons_per_atom": 2.0, "centre_eV": -6.88, "lower_mark_eV": -11.6, "upper_mark_eV": -2.1}, "N 2p": {"electrons_per_atom": 3.6, "centre_eV": -4.99, "lower_mark_eV": -10.5, "upper_mark_eV": -1.2}, "H 1s": {"electrons_per_atom": 0.5, "centre_eV": -7.9, "lower_mark_eV": -10.7, "upper_mark_eV": -5.8}}, "shares_within_0.3_eV_of_the_valence_band_top_percent": {"N 2p": 69, "C 2p": 3, "Hg 5d": 2, "the rest": 26}, "shares_within_0.3_eV_of_the_conduction_band_bottom_percent": {"N 2p": 26, "Hg 5d": 3, "C 2p": 2, "H 1s": 2, "the rest": 67}, "shares_of_the_highest_filled_state_percent": {"N 2p": 69, "C 2p": 3, "Hg 5d": 2, "the rest": 26}, "shares_of_the_lowest_empty_state_percent": {"N 2p": 10, "Hg 5d": 4, "C 2p": 2, "H 1s": 1, "the rest": 83}}, "structure": {"cell": {"a": 5.073, "b": 13.016, "c": 6.613, "beta": 104.12}, "sites": [["Hg", "4e", 0.0498, 0.0948, 0.031], ["C", "4e", 0.4349, 0.7218, 0.2381], ["N", "4e", 0.2422, 0.1726, 0.6271], ["N", "4e", 0.3063, 0.2265, 0.1504], ["N", "4e", 0.2864, 0.6347, 0.1874], ["N", "4e", 0.3406, 0.6828, 0.6942], ["N", "4e", 0.4519, 0.1193, 0.7199], ["H", "4e", 0.1215, 0.6406, 0.0631], ["H", "4e", 0.3904, 0.5675, 0.1956]], "relaxed_in": "r²SCAN+rVV10", "starting_structure": "a measured one from the Crystallography Open Database"}, "ground_state": {"method": "r²SCAN+rVV10", "program": "our DFT code", "energy_above_hull_meV_per_atom": 256, "magnetic_order": "none"}, "notes_on_the_results": {"notes": ["What a shell has below the lowest energy that is counted, as in the 2s bands of N, O and F, is left out, so its count can be short. That limit may run through a band here, so the marks and centres of C 2p, N 2p and H 1s may depend on it.", "The rest of the states lies in shells that aren't named, such as most elements' outer s, or in no orbital, as between the atoms. At the conduction-band bottom it is so large that the named shells are a poor description. Most metals' empty p shells aren't projected on, so their neighbours' counts and shares take in part of that weight."]}, "run_times": {"this_property": ["Our DFT code, r²SCAN+rVV10 single point with density of states (36 atoms, 60 k-points, 495-point k-mesh for the density of states): 71 s on 16 vCPUs (AMD EPYC)."]}}